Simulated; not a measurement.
{"step": "HCO* → CO* + H*", "face": "CoSi(100)", "about": "Part of a network of reactions for the thermal atomic layer deposition of CoSi on itself. The slab was cut from the crystal at rev-vdW-DF2's lattice (a = 4.419 Å), and is 7.5 Å thick, with its lowest 50% of atoms held and Co and Si outermost. In rev-vdW-DF2 it had the lowest surface energy, by only 1 to 3%, of 29 endings of 6 low-index faces that aren't polar, each in its smallest cell, at chemical potentials midway between those of the film's equilibria with its two neighbouring solids. In rev-vdW-DF2's tests of this slab with Cl, CO and an adatom, a finer k-mesh than the energies' moved an energy of adsorption by up to 0.008 eV (0.5%), a wider cell (where the site was the same) by 0.005 eV (0.3%), and more held layers by 0.01 eV (0.7%), where the percentages are of those energies' mean size. The clean slab has no moment in rev-vdW-DF2, but r²SCAN+rVV10 has a magnetic state that is 20 meV an atom lower, which isn't used.", "method": "Plane-wave PAW DFT in our DFT code. rev-vdW-DF2 made the structures and vibrations, from starts that learned potentials proposed, and r²SCAN+rVV10, optB88-vdW and RPBE are single points on those structures. optB88-vdW is close kin to rev-vdW-DF2, so their agreement shows little, and RPBE has no dispersion, so it binds large fragments too weakly. A star marks what is adsorbed. Each fragment is alone in its cell on a clean face, where a film that grows is crowded and rough. Energies are electronic, with no zero-point energy unless they say so. The slab is Co48Si48, with its lowest 48 atoms held, in a cell of 1.17 nm² by 22.5 Å, with a dipole correction. Its k-mesh is 2×2 shifted for structures and 3×3 for energies, which are extrapolated from a Gaussian smearing of 0.2 eV. Each energy had a search for lower electronic states. rev-vdW-DF2's also tested for a magnet, and the other methods have spin only where it found one. Wavenumbers are with the slab held still, so by the reduced mass the stretch of a bond to one of its atoms is too low, by up to about half where that atom is much the lighter. Reactants and products are each at their lowest found, and apart, from runs that aren't among those timed here. Atoms count as bonded within 1.22 times the sum of their covalent radii plus 0.1 Å, and hollows of different stacking aren't told apart.", "search": "The learned potential PET-MAD began 18 scans and 40 guesses with the bonds half made, and refined the lowest, which it also tried at 24 other places. Another learned potential climbed from 32 copies of the lowest tops. DFT tried 2 of the lowest paths, and a lower one may exist. Moves between sites and conformers are taken to be faster than the step. One calculator jumped between all these structures, which is the likely cause of any warning on its trajectory's energy.", "known_errors": ["Against 15 barriers of small molecules on Ru, Rh, Ir and NiAl, derived from measurements (three are those of functionals that match molecular beams, one of them RPBE), the mean absolute error was 0.41 eV (46% of the mean size) in rev-vdW-DF2, 0.50 (55%) in r²SCAN+rVV10, 0.35 (39%) in optB88-vdW and 0.16 (18%) in RPBE. On average rev-vdW-DF2 put the 7 from the gas 0.56 eV (77%) too low, the 5 splittings on the surface 0.29 eV (31%) too low and the 3 recombinations 0.28 eV (22%) too high. In rev-vdW-DF2, 29 differences between them of over 0.2 eV (0.87 on average) were 58% off, and 86% had the right sign. So rev-vdW-DF2 missed our pass mark (0.2 eV and 25%, with differences under 50% off and 85% right in sign). RPBE met it. Trends between faces are barely tested. No measured case had a halogen, a precursor or a large ligand, or was on Mo or a silicide.", "A random 162 steps were searched again on PET-MAD alone, about three times as hard and from another seed. In rev-vdW-DF2 its top was over 0.1 eV lower (about 14% of a typical barrier) in 24, and that much higher in 11. Only 10 of the lower ones were converged saddles that lead to the products, and those were at most 0.5 eV lower.", "As a test of the program alone, VASP made r²SCAN+rVV10 single points on the same structures for 1099 steps of smaller fragments without spin. Its barriers differed from our DFT code's by a mean 0.004 eV (0.6% of their mean size), and by at most 0.03."], "outcome": "The top is a saddle that was converged on DFT's forces, with a negative curvature along its mode. DFT relaxations from its two sides gave the structures before and after it. Those could stop at 0.05 eV/Å, so either may be a shelf and no true minimum. The saddle's mode hardly changes the reacting C–H distance, so it's mainly another motion, such as a turn, a slide or an approach to the slab.", "top_above_the_reactants_eV": {"rev-vdW-DF2": 0.49, "r²SCAN+rVV10": 0.61, "optB88-vdW": 0.47, "RPBE": 0.36, "range": "0.25 eV, 52% of their mean size (0.14 eV without RPBE)"}, "reaction_energy_eV": {"rev-vdW-DF2": -0.78, "r²SCAN+rVV10": -0.82, "optB88-vdW": -0.77, "RPBE": -0.9, "range": "0.13 eV, 16% of their mean size (0.05 eV without RPBE)", "signs": "agree"}, "rates": {"about": "By transition-state theory, at kT/h over the highest in free energy of the top and the two sides, with no tunnelling, diffusion or count of equivalent paths. Where two fragments meet, a constant is per site, and is to be multiplied by both coverages. The adsorbate's atoms vibrate harmonically on a rigid slab, with imaginary modes and those under 50 cm⁻¹ raised to that, which understates the entropy of what is loosely bound.", "°C": [200, 300, 400], "forward": {"rev-vdW-DF2_zero_point_change_to_the_top_eV": -0.05, "rev-vdW-DF2_prefactor_over_the_top_at_300_°C_per_s": "3.2e+13", "log10_rate_constant_per_s": {"rev-vdW-DF2": [8.7, 9.6, 10.3], "r²SCAN+rVV10": [7.5, 8.6, 9.4], "optB88-vdW": [9.0, 9.8, 10.4], "RPBE": [10.1, 10.7, 11.2], "range": [2.6, 2.1, 1.8], "range_without_RPBE": [1.5, 1.2, 1.0]}}, "backward": {"rev-vdW-DF2_zero_point_change_to_the_top_eV": 0.05, "rev-vdW-DF2_prefactor_over_the_top_at_300_°C_per_s": "4.1e+12", "log10_rate_constant_per_s": {"rev-vdW-DF2": [-1.5, 1.0, 2.7], "r²SCAN+rVV10": [-3.2, -0.4, 1.5], "optB88-vdW": [-1.2, 1.3, 3.0], "RPBE": [-1.4, 1.1, 2.8], "range": [2.0, 1.7, 1.5], "range_without_RPBE": [2.0, 1.7, 1.5]}}}, "in_rev-vdW-DF2": {"apart": {"HCO*": "C to 1 Co and 1 Si; O to 1 Si", "CO*": "C to 1 Co", "H*": "H to 1 Co and 1 Si"}, "along_the_path": {"before": {"eV_against_the_top_on_the_structures_mesh": -0.49, "parting_C1–H2_Å": 1.11, "bonded": "C to 1 Co and 1 Si; O to 1 Si"}, "top": {"eV_against_the_top_on_the_structures_mesh": 0.0, "parting_C1–H2_Å": 1.13, "bonded": "C to 1 Co"}, "after": {"eV_against_the_top_on_the_structures_mesh": -0.73, "parting_C1–H2_Å": 2.17, "bonded": "C to 1 Co; H to 1 Co and 1 Si"}}, "at_the_top": {"bonds_to_the_slab_Å": {"C1–Co(s)": [1.87]}, "own_bonds_Å": {"C1–H2": 1.13, "C1–O3": 1.21}, "bader_charge_e": -0.27, "bader_charges_e": {"C1": 0.76, "H2": 0.05, "O3": -1.08}, "work_function_eV": {"clean": 4.79, "with_it": 5.1}, "d_band_centre_of_the_bonded_atoms_when_clean_eV": -1.05, "largest_move_of_a_slab_atom_Å": 0.15, "wavenumbers_cm-1": "51i 50 182 241 415 746 1151 1634 2638", "structure_Å": "C1 0.00 0.00 1.91; H2 1.04 -0.02 2.36; O3 -0.94 0.26 2.63; Co(s) 0.14 -0.35 0.08"}}, "run_times": ["a search for a fragment's poses with the learned potential PET-MAD (99 atoms): 249 s on 16 vCPUs (AMD EPYC).", "a search for a step's saddles with the learned potential PET-MAD (99 atoms): 1,748 s on 16 vCPUs (AMD EPYC).", "rev-vdW-DF2 search for a saddle and its ends in our DFT code, with the learned potential PET-MAD choosing the steps (99 atoms): 865 s on 16 vCPUs (AMD EPYC).", "rev-vdW-DF2 relaxation of a slab in our DFT code (96 atoms): 26 s on 16 vCPUs (AMD EPYC).", "rev-vdW-DF2 single point on a slab in our DFT code, with a search for lower electronic states, 3 runs (96 to 99 atoms): 20 to 611 s each on 16 vCPUs (AMD EPYC).", "r²SCAN+rVV10 single point on a slab in our DFT code, with a search for lower electronic states, 2 runs (96 to 99 atoms): 140 to 203 s each on 16 vCPUs (AMD EPYC, Intel Xeon).", "optB88-vdW single point on a slab in our DFT code, with a search for lower electronic states, 2 runs (96 to 99 atoms): 38 to 100 s each on 16 vCPUs (AMD EPYC).", "RPBE single point on a slab in our DFT code, with a search for lower electronic states, 2 runs (96 to 99 atoms): 33 to 65 s each on 16 vCPUs (AMD EPYC).", "searches for saddles and their ends with a learned potential, and not DFT (99 atoms): 16 s on one shared H100.", "rev-vdW-DF2 force constants of an adsorbate by finite differences in our DFT code (99 atoms): 317 s on 16 vCPUs (AMD EPYC)."]}